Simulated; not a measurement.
{"formula": "Cu3MnS4", "space_group": "P-43m", "property": "Bader charges", "method": {"name": "r²SCAN, with Bader's analysis of the density", "program": "our DFT code", "known_error": "In our tests on over 100 crystals, our DFT code's and VASP's mean charges of an element differed by 0.01 e in the median, and by about 0.3 e at most, in perchlorates, where our DFT code's match a calculation with all the electrons."}, "notes": ["A Bader charge is not an oxidation state: in a salt it's usually smaller, and in an alloy it also counts how the atoms share the space.", "Our own script averages the atoms' charges, and gives any maximum of the density on a bond between two like atoms of a non-metal or metalloid to those atoms.", "The remaining notes are on the crystal's structure and ground state.", "r²SCAN can choose the wrong magnetic order, or give one to a crystal that really has none."], "caution": "The crystal's structure or ground state is in some doubt; see the notes after the results.", "structure": {"cell": {"a": 5.402}, "sites": [["Cu", "3c", 0, 0.5, 0.5], ["Mn", "1b", 0.5, 0.5, 0.5], ["S", "4e", 0.2673, 0.2673, 0.2673]], "relaxed_in": "r²SCAN", "starting_structure": "a calculated one, made by putting other elements into a structure from the Materials Project or the Crystallography Open Database and relaxing it with the learned potential PET-OMat"}, "values": {"mean_charges_e": {"Cu": 0.58, "Mn": 1.09, "S": -0.71}, "mean_basin_volumes_Å3": {"Cu": 13.5, "Mn": 9.7, "S": 26.9}}, "ground_state": {"method": "r²SCAN", "program": "our DFT code", "energy_above_hull_meV_per_atom": 38, "magnetic_order": "antiferromagnetic"}, "notes_on_the_results": {"notes": ["The remaining notes are on the crystal's structure and ground state.", "Another structure of this formula, one built by analogy in space group I-42m, lies 23 meV per atom below the crystal.", "Without a U, the gap in r²SCAN of a compound with moments on an open d shell can be several times too narrow."]}, "run_times": {"this_property": ["Our DFT code, r²SCAN single point with Bader charges (16 atoms, 432 k-points, spin-polarised): 59 s on 16 vCPUs (AMD EPYC)."]}}